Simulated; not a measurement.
{"what": "The passage of one Kr atom from the gas through graphene with a six-atom hole (one ring) whose 6 rim atoms are replaced by O.", "series": ["Gases through graphene with a six-atom hole (one ring) whose 6 rim atoms are replaced by O (the gas changes)", "Kr through openings in graphene (the opening changes)"], "method": "Plane-wave PAW DFT in VASP 6.6.1, with Gaussian smearing of 0.05 eV, and a correction of the energy for the cell's dipole. Structures, and every value that names no other method, are from r²SCAN+rVV10 on a shifted 2×2 k-mesh, at its own lattice constant. Structures, paths and vibrations are on quicker settings (450 eV, coarser grids and softer datasets), and the values under energies are single points at 500 eV. At each minimum and top the next lower total moment was tried too. So was the next higher, if the free guest and the empty sheet have that much, if moments were opposed, or if the gap for turning a spin was under 1.2 eV. Where a low-lying state had two or more unpaired electrons on separate atoms, one start with those opposed was tried as well. The values of HSE06+D3(BJ), rev-vdW-DF2, RPBE+D3(0) are single points at those structures, from r²SCAN+rVV10's lowest spin state and any of another total within 0.4 eV, and not their own minima or saddles. D3 is added by the library dftd3, with no three-body term. Each value under energies includes the change that r²SCAN+rVV10 gave on a shifted 4×4 k-mesh. The periodic cell is neutral, with one guest, and the sheet free-standing, with no substrate or field. Spin is collinear, with no spin–orbit coupling. Energies are static, with no zero-point or thermal terms, except where they say so.", "search": "The learned potential PET-MAD-S 1.6 proposed the structures. It relaxed the gas from 36 random places and turns within the sheet, each at a fixed height and within 3.0 Å of the defect's middle, and from ten above it. From 1 of the lowest of those in which the gas and the sheet stayed whole, it pulled the gas out to both sides, which gave 1 whole way through. r²SCAN+rVV10 followed the lowest from end to end, by our own optimiser: each image was relaxed across the path, with a spring to its proposed place, and the saddles of any highest humps were then converged with no spring. A saddle's order was tested only in the gas's own vibrations. Minima were relaxed in r²SCAN+rVV10 with every atom free and the cell fixed. No way was tried on which the gas comes out in pieces or changes atoms with the sheet, and reactions weren't searched for, so a lower route or minimum may exist.", "lab_check": "This kind missed four of its five marks against measurements, in r²SCAN+rVV10, one of them only for want of two rates. The barriers out of bilayer silica's cage for Ar, Kr and Xe are 1% under, 11% over and 22% over those that we infer from release temperatures on Ru (Zhong et al., Adv. Funct. Mater. 29, 1806583), so their rise from Ar to Xe is 57% too steep. Ten wells on graphene are 19% deeper in all than values scaled from graphite's, and neon's twice as deep. Three wells' heights are within 4%. Of twelve measured limits on rates through perfect sheets, ten are met, and for two we have no rate. We found no measured barrier for a known vacancy, boundary or hole, so those are unchecked.", "known_errors": "The search can miss a lower path or minimum. Eight random cases were searched again, harder and from another seed: seven gave the same within 2 meV, and one a top 16% higher. In cells 1.8 times as large, three cases on graphene and h-BN had tops and wells within 7%. The other functionals are at the main one's lattice constant, so part of their spread is strain. In graphene and h-BN, RPBE gains about 0.8 eV for each Å by which the sheet's bonds lengthen in all, which can be most of a low barrier, and rev-vdW-DF2 a third of that. On the chalcogenides that turns the relaxations' noise into up to 0.01 eV, or all of helium's well. ", "definitions": "Energies count from the free, relaxed gas and the empty sheet, unless they say otherwise. The path runs from above the sheet to below it. A height is that of the gas's centre of mass over the sheet's middle plane, as that lies about the opening. A well is a minimum in which the gas is whole, and none of its atoms lies within 1.2 times their covalent radii's sum of one of the sheet's. A minimum that fails that test counts as bonded, but for a noble gas's. The energy that is simply called the well's is that of the lowest before the path's first hump, or where the faces are alike, of any deeper one after its last, whose mirror image would come first. One within the opening is any between the first and last humps, and can lie outside the sheet. The contacts are the shortest, and the tightest for the atoms' covalent radii, and needn't be whole shells. An element's widening is the mean move, away from the gas and within the sheet's plane, of its atom that is nearest to the gas and any up to 0.3 Å further.", "empty_sheet": {"cell": "C60O6", "lattice_constant_A": 2.456, "faces_are_alike": true, "widest_straight_channel_radius_to_the_nuclei_A": 2.82, "buckling_A": 0.0, "cell_moment_muB": 0, "about": "It was relaxed from the lowest form that an earlier search, in our DFT code, had found from starts near the plain cut. One whose atoms have hopped to other sites could be lower.", "largest_move_as_the_opening_relaxed_A": 0.04}, "free_gas": {"moment_muB": 0}, "energies": {"top_over_the_free_gas_eV": {"r²SCAN+rVV10": 0.68, "HSE06+D3(BJ)": 0.68, "rev-vdW-DF2": 0.75, "RPBE+D3(0)": 1.0}, "well_over_the_free_gas_eV": {"r²SCAN+rVV10": -0.148, "HSE06+D3(BJ)": -0.153, "rev-vdW-DF2": -0.14, "RPBE+D3(0)": -0.118}, "top_over_the_well_eV": {"r²SCAN+rVV10": 0.83, "HSE06+D3(BJ)": 0.83, "rev-vdW-DF2": 0.89, "RPBE+D3(0)": 1.12}}, "agreement": {"top_over_the_free_gas": "The 4 functionals span 0.32 eV (47% of r²SCAN+rVV10's value), and agree on the sign.", "well_over_the_free_gas": "The 4 functionals span 0.035 eV (24% of r²SCAN+rVV10's value), and agree on the sign.", "note": "At the top the sheet's bonds are 0.18 Å shorter in all than when it is empty. By a fit across our cases, that alone raises RPBE+D3(0)'s value by about 0.1 eV, as the sheet isn't at its own lattice constant, so the spread here isn't that of the fully relaxed methods."}, "the_gas's_vibrations_per_cm": {"about": "Harmonic, with the sheet held still, and negative where imaginary. Those under about 100 are within the noise.", "at_the_top": [145, 160], "along_the_path": -52}, "what_zero_point_energy_would_add_to_the_top_eV": 0.019, "rates": {"about": "Passages a second through one opening, from the gas at 1 bar, by harmonic transition-state theory with no tunnelling: the prefactor times exp(−top/kT). The prefactor has the ideal gas's free energy, and its vibrations and zero-point energy, free and at the top, with the sheet held still and soft or imaginary modes taken as at least 50 cm⁻¹. It counts one saddle, however many alike there are, and assumes that the opening is empty, so it's rough, by a factor of ten or more. A method whose rate would exceed that at which the gas arrives at the channel is left out.", "at_25_C": {"the_gas's_entropy_J_per_mol_K": 164, "log10_of_arrivals_per_s": 8.6, "log10_of_the_prefactor_per_s": 5.6, "log10_of_the_rate_per_s": {"r²SCAN+rVV10": -5.9, "HSE06+D3(BJ)": -5.9, "rev-vdW-DF2": -7.1, "RPBE+D3(0)": -11.3}, "spread_in_decades": 5.4}, "at_400_C": {"the_gas's_entropy_J_per_mol_K": 181, "log10_of_arrivals_per_s": 8.4, "log10_of_the_prefactor_per_s": 5.7, "log10_of_the_rate_per_s": {"r²SCAN+rVV10": 0.7, "HSE06+D3(BJ)": 0.7, "rev-vdW-DF2": 0.1, "RPBE+D3(0)": -1.7}, "spread_in_decades": 2.4}}, "well_before_the_top": {"height_A": 2.19, "from_the_axis_A": 0.0, "closest_contacts_A": ["Kr to O 3.58", "Kr to O 3.58", "Kr to O 3.58", "Kr to O 3.58", "Kr to O 3.58", "Kr to O 3.58"], "bader_charge_e": 0.01, "largest_move_of_a_sheet_atom_A": 0.01, "cell_moment_muB": 0}, "top_of_the_path": {"height_A": 0.0, "from_the_axis_A": 0.0, "closest_contacts_A": ["Kr to O 2.85", "Kr to O 2.85", "Kr to O 2.85", "Kr to O 2.85", "Kr to O 2.85", "Kr to O 2.85"], "bader_charge_e": 0.02, "widening_A": {"O": 0.03}, "largest_move_of_a_sheet_atom_A": 0.03, "cell_moment_muB": 0, "energy_of_deforming_the_sheet_alone_eV": 0.04}, "path": {"about": "In r²SCAN+rVV10 on the quicker settings and the coarser mesh, with the smearing's entropy. Here energies count from the first image, in which the gas is already near the sheet, at about -0.10 eV from the free gas. The images include the saddles that were climbed. The others are only roughly relaxed, on springs, and can lie a few per cent over those. Of two humps that mirror each other only one was climbed.", "images_height_A": [3.0, 2.45, 1.91, 1.36, 0.82, 0.0, -0.82, -1.36, -1.91, -2.45, -3.0], "images_eV": [0.0, -0.04, -0.03, 0.11, 0.42, 0.79, 0.42, 0.11, -0.03, -0.04, 0.0], "saddles": [{"height_A": 0.0, "eV": 0.79}]}, "structures": {"about": "Cartesian positions in Å, from r²SCAN+rVV10, of the guest and then of 24 of the sheet's atoms about its way.", "cell": [[14.737, 0.0, 0.0], [-7.368, 12.762, 0.0], [0.0, 0.0, 14.0]], "empty": ["C -1.21 3.51 0.00", "O 0.00 2.82 0.00", "C 2.43 -2.81 0.00", "C 3.66 -3.53 0.00", "O 2.45 -1.41 0.00", "O 2.45 1.41 0.00", "C 3.65 0.70 0.00", "C 1.21 3.51 0.00", "C 2.43 2.81 0.00", "C 1.23 4.94 0.00", "C 3.65 -0.70 0.00", "C 4.89 -1.40 0.00", "C 3.66 3.53 0.00", "C -3.66 -3.53 0.00", "C -3.65 0.70 0.00", "C -1.23 -4.94 0.00", "C -2.43 -2.81 0.00", "C -1.21 -3.51 0.00", "C -3.65 -0.70 0.00", "O -2.45 -1.41 0.00", "O -2.45 1.41 0.00", "C -2.43 2.81 0.00", "O 0.00 -2.82 0.00", "C 1.21 -3.51 0.00"], "well_before_the_top": ["Kr 0.00 0.00 2.19", "C -1.21 3.51 0.00", "O 0.00 2.82 -0.01", "C 2.43 -2.81 0.00", "C 3.66 -3.53 0.00", "O 2.45 -1.41 -0.01", "O 2.45 1.41 -0.01", "C 3.65 0.70 0.00", "C 1.21 3.51 0.00", "C 2.43 2.81 0.00", "C 1.23 4.94 0.00", "C 3.65 -0.70 0.00", "C 4.89 -1.40 0.00", "C 3.66 3.53 0.00", "C -3.66 -3.53 0.00", "C -3.65 0.70 0.00", "C -1.23 -4.94 0.00", "C -2.43 -2.81 0.00", "C -1.21 -3.51 0.00", "C -3.65 -0.70 0.00", "O -2.45 -1.41 -0.01", "O -2.45 1.41 -0.01", "C -2.43 2.81 0.00", "O 0.00 -2.82 -0.01", "C 1.21 -3.51 0.00"], "top_of_the_path": ["Kr 0.00 0.00 0.00", "C -1.22 3.52 0.00", "O 0.00 2.85 0.00", "C 2.44 -2.82 0.00", "C 3.66 -3.54 0.00", "O 2.47 -1.43 0.00", "O 2.47 1.43 0.00", "C 3.66 0.71 0.00", "C 1.22 3.52 0.00", "C 2.44 2.82 0.00", "C 1.23 4.94 0.00", "C 3.66 -0.71 0.00", "C 4.90 -1.40 0.00", "C 3.66 3.54 0.00", "C -3.66 -3.54 0.00", "C -3.66 0.71 0.00", "C -1.23 -4.94 0.00", "C -2.44 -2.82 0.00", "C -1.22 -3.52 0.00", "C -3.66 -0.71 0.00", "O -2.47 -1.43 0.00", "O -2.47 1.43 0.00", "C -2.44 2.82 0.00", "O 0.00 -2.85 0.00", "C 1.22 -3.52 0.00"]}, "run_times": ["r²SCAN+rVV10 relaxations of the perfect sheet's unit in VASP, at eight lattice constants (2 atoms): 292 s on 8 vCPUs (AMD EPYC).", "r²SCAN+rVV10 relaxation in VASP, with any trials of other spin states, 5 runs (66 to 67 atoms): 544 to 2,114 s each on 16 vCPUs (AMD EPYC).", "a search for resting places and paths, by the learned potential PET-MAD-S 1.6 (67 atoms): 88 s on 8 vCPUs (Intel Xeon).", "r²SCAN+rVV10 relaxation of one image across its path, in VASP, 12 runs (67 atoms): 260 to 657 s each on 16 vCPUs (AMD EPYC, Intel Xeon).", "r²SCAN+rVV10 search for a saddle in VASP, with the guest's vibrations and any trials of other spin states there (67 atoms): 1,229 s on 16 vCPUs (AMD EPYC).", "single points in VASP, with any trials of other spin states, by r²SCAN+rVV10, rev-vdW-DF2, RPBE+D3(0), 3 runs (66 to 67 atoms): 2,017 to 3,607 s each on 16 vCPUs (AMD EPYC).", "single points in VASP, with any trials of other spin states, by r²SCAN+rVV10, HSE06+D3(BJ), 3 runs (66 to 67 atoms): 1,594 to 1,606 s each on 32 vCPUs (AMD EPYC, Intel Xeon).", "single points in VASP, with any trials of other spin states, by r²SCAN+rVV10 (66 atoms): 449 s on 16 vCPUs (AMD EPYC).", "single points in VASP, with any trials of other spin states, by r²SCAN+rVV10, rev-vdW-DF2, RPBE+D3(0) (1 atoms): 189 s on 8 vCPUs (AMD EPYC).", "single points in VASP, with any trials of other spin states, by r²SCAN+rVV10, HSE06+D3(BJ) (1 atoms): 128 s on 8 vCPUs (AMD EPYC).", "single points in VASP, with any trials of other spin states, by r²SCAN+rVV10 (1 atoms): 73 s on 8 vCPUs (AMD EPYC)."]}